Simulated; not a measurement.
{"formula": "V5GaB2", "space_group": "I4/mcm", "property": "relaxed structure and formation energy", "method": {"name": "r²SCAN", "program": "dft", "known_error": "On alloys and other crystals with few anions or none in our tests, it missed measured formation enthalpies by 0.05 eV per atom and volumes by 1.5% on average. Its competing phases and elements may have used any of our builds. Put on one zero, their energies agreed within 0.13 meV per atom in nine of ten, but about one magnetic run in fifty ended in another state."}, "notes": ["A learned potential took the relaxation's first steps, and DFT finished it. No distortion of lower symmetry was looked for, except any that an order of spins or orbitals brings, so the crystal may be unstable against one.", "The hull is built from a list of measured and predicted phases of these elements, in the same method. Most of those were relaxed by a learned potential and then loosely by DFT, which in a few left the potential's cell as it was.", "In our tests the cohesive energies of 22 transition metals missed by 0.4 eV per atom on average, and a compound carries its elements' errors in proportion.", "The states at the Fermi level are averaged over about 0.1 eV.", "A label such as V1 counts that element's sites, in the structure's order.", "Our list of phases has no other structure of this formula, so none was compared."], "structure": {"cell": {"a": 5.797, "c": 10.882}, "sites": [["V", "4c", 0, 0, 0], ["V", "16l", 0.1702, 0.6702, 0.1328], ["Ga", "4a", 0, 0, 0.25], ["B", "8h", 0.384, 0.884, 0]], "relaxed_in": "r²SCAN", "before_relaxation": {"source": "a calculated one from the Alexandria database", "space_group": "I4/mcm", "cell": {"a": 5.819, "c": 10.95}, "sites": [["V", "4c", 0, 0, 0], ["V", "16l", 0.1698, 0.6698, 0.1326], ["Ga", "4a", 0, 0, 0.25], ["B", "8h", 0.384, 0.884, 0]]}}, "values": {"formation_energy_eV_per_atom": -0.558, "energy_above_hull_meV_per_atom": 46, "cohesive_energy_eV_per_atom": 5.38, "band_gap_eV": 0.0, "states_at_fermi_level_per_eV_per_atom": 0.48, "unenhanced_sommerfeld_coefficient_mJ_per_K2_per_mol_of_atoms": 1.13, "density_g_per_cm3": 6.29, "volume_Å3_per_atom": 11.43, "magnetic_order": "none", "dimensions_of_bonding": 3, "is_polar": false, "nearest_neighbours_Å": {"B–B": 1.9, "V–B": 2.22, "V–Ga": 2.5}, "neighbours": {"V1": "4 B at 2.33 Å, 8 V at 2.59 Å and 2 Ga at 2.72 Å", "V2": "3 B (2 at 2.22 and 1 at 2.27 Å), 2 Ga at 2.50 Å and 11 V at 2.59 to 3.23 Å", "Ga": "10 V (8 at 2.50 and 2 at 2.72 Å)", "B": "1 B at 1.90 Å and 8 V (4 at 2.22, 2 at 2.27 and 2 at 2.33 Å)"}, "lowest_mixture_of_other_formulas": [{"formula": "V3B2", "space_group": "P4/mbm", "share_of_atoms": 0.625, "formation_energy_eV_per_atom": -0.796, "structure_is_from": "the Materials Project"}, {"formula": "V3Ga", "space_group": "Fm-3m", "share_of_atoms": 0.25, "formation_energy_eV_per_atom": -0.278, "structure_is_from": "our own calculations"}, {"formula": "VGa", "space_group": "P4/mmm", "share_of_atoms": 0.125, "formation_energy_eV_per_atom": -0.301, "structure_is_by_analogy": true}], "energy_above_that_mixture_meV_per_atom": 46}, "notes_on_the_results": {"notes": ["The formation energy is relative to bcc V, α-Ga and α-rhombohedral B.", "No lower state came from starting with parallel or opposed spins."]}, "run_times": {"relaxation_and_ground_state": ["The learned potential PET-OMat, first guess at the structure, which DFT may not use (16 atoms): 10 s on 4 vCPUs (AMD EPYC).", "r²SCAN single point, 9 runs (16 atoms): from 13 s (75 k-points, spin-polarised) to 31 s (600 k-points) on 4 vCPUs (AMD EPYC), summing to 3.1 min.", "r²SCAN single point, 8 runs (spin-polarised, light settings): from 10 s (32 atoms, 100 k-points) to 21 s (16 atoms, 200 k-points) on 16 vCPUs (AMD EPYC), summing to 1.8 min.", "r²SCAN relaxation (16 atoms, 200 k-points, 5 steps): 8 s on 16 vCPUs (AMD EPYC).", "r²SCAN single point with band energies (16 atoms, 245 k-points, bands at 114 k-points): 7 s on 16 vCPUs (AMD EPYC).", "Together these used 46 vCPU-minutes."]}}